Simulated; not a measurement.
{"property": "XPS core-level shifts at a defect", "host": "zinc-blende InP", "formula": "InP", "space_group": "F-43m", "defect": "Nb on a site of In", "symbol": "Nb_In(+2)", "charge": 2, "series": ["Core-level shifts of the host's atoms around a guest on a site of In in zinc-blende InP"], "method": "Every value is calculated by DFT, and not measured, in the plane-wave PAW program VASP 6.6.1. The cell has 216 sites, on a lattice from r²SCAN in our DFT code, with one mean-value k-point, a cutoff of 320 eV and the PAW files In, Nb_sv and P_GW. The In that gets a hole has In_d instead, whose d shell is in the valence, both with the hole and without, but not in the relaxation or the table of atoms. The start is the lowest state of this charge in an earlier search of many sites, shapes and spins, in r²SCAN and HSE06. Its relaxation is in the meta-GGA r²SCAN, as a closed shell. That state's bonds, charges and core levels are used to choose at most three atoms, within 5.5 Å of the defect. On that structure, r²SCAN, the screened hybrid HSE06 and the GGA PBEsol give each one's binding energy as the difference of two total energies (ΔSCF), without and with a whole core hole. Its electron leaves the cell, the valence electrons relax, and the atoms and the other core electrons are held. The hole has no spin, and there is no spin–orbit coupling. Such an energy holds a constant of the PAW file, so only its shift is given, from a reference in the same supercell. Our own code aligns each cell with the perfect one by its far atoms' core levels, and takes out the potential of a charged defect's images, as Kumagai and Oba's point charges (Phys. Rev. B 89, 195205) in the crystal's calculated static permittivity. Bader charges are from critic2, with the smooth valence density summed in the whole density's basins, so they can differ from all-electron ones. The warm-ups start from neutral atoms' density, which in a charged cell draws a harmless warning from VASP's mixer (BRMIX).", "definitions": "A positive shift is to a higher binding energy. It's that between two peaks of one sample, with one Fermi level, in the limit of few defects. A defect that moves the Fermi level also moves all the peaks together, which isn't counted. A charged defect's own potential is counted, with no screening by free carriers or by a nearby defect of the other sign. The initial-state part is from the Kohn–Sham core level in the ground state, and the screening part is the rest, which is negative where the electrons screen the hole better than at the reference. The final state is the one that an SCF with a closed shell reached, and there are no satellites, widths or intensities. Few atoms lie beside a dilute defect, so a shift doesn't show that its peak could be seen. A small v is a vacancy.", "lab_check": "This method missed its lab check, whose mark was a mean miss of 25%. On 36 shifts of a host's atom with one or two known bonds changed, r²SCAN's mean miss was 0.63 eV, or 56% of the measured shifts' mean size (59% in HSE06 and 52% in PBEsol). Of the 34 that were measured at 0.3 eV or more, it gave 33 the right sign and 1 almost no shift, but it gave the smaller shift of Si–H in silicon the wrong sign. All are lines of O, C, Si, Ge or As, so no metal's line was checked, and none was measured at a lone defect in a bulk crystal. They are of the same bond at a surface, at an interface or in a film, where its strain, screening and charge differ. Our shift was too large in 13 of the 14 where our defect was charged (mostly O–H), and too small in 15 of the 22 where it was neutral. On 6 shifts between two forms of a guest, mostly in heavily doped or implanted samples, r²SCAN's mean miss was 2.55 eV (89%), with every sign right. Most of that miss is from two shifts in SiO₂ between forms of opposite charge, which it made about 2.5 times too large.", "known_error": "In our tests in r²SCAN, a cell about twice as large moved 35 shifts at 16 charged defects by a mean 0.02 eV (1.5% of their mean size) and at most 0.08, and 12 shifts at 6 neutral ones by a mean 0.04 eV (6%) and at most 0.15, at a deep defect in silicon. A cutoff of 600 eV with harder PAW files for the light elements moved 20 shifts by a mean 0.01 eV (0.7%). Like atoms' core levels in the perfect cells differ by up to 0.04 eV, and mostly by under 0.01, so a shift of under 0.1 eV means little. Searching 47 defects again, with three times the random moves, found a state that was over 0.1 eV lower at 5 of their 154 stable charges (3%), all in oxides.", "notes": ["Nb's own line isn't given, as this defect is the reference for Nb's other forms in this crystal.", "With one k-point, atoms that should be alike beside a deep defect in silicon can differ in their places and shifts, and the most shifted of them is the one given. This host's narrow gap probably gives it the same error.", "In our tests on a few gas molecules, the frozen core of this PAW file for P made P 2p shifts about 8% larger than all-electron ΔSCF's in PySCF."], "lines": [{"line": "P 2p", "atom": "P2", "which": "the P whose bonds the defect changes most, or one of several such, which is on or near a site of its own, 2.4 Å from the nearest part of the defect", "neighbours_in_r²SCAN": "1 Nb at 2.40 Å and 3 In at 2.66 Å", "Bader_charge_in_r²SCAN_e": -0.93, "against": "the line of P in the perfect crystal", "shift_eV": {"r²SCAN": 0.63, "HSE06": 0.67, "PBEsol": 0.55}, "agreement_between_methods": "The three methods agree on the sign. They span 0.12 eV, or 19% of their mean size.", "parts_in_r²SCAN_eV": {"initial_state": 0.65, "screening": -0.02}, "alignment_and_images_included_in_r²SCAN_eV": 0.34, "reference_sites_in_r²SCAN": [{"neighbours": "4 In at 2.56 Å", "Bader_charge_e": -0.82}]}, {"line": "In 3d", "atom": "In16", "which": "of the In at and around the defect, the one with the largest initial-state shift, which is on or near a site of its own, 4.2 Å from the nearest part of the defect", "neighbours_in_r²SCAN": "4 P at 2.54 to 2.66 Å", "Bader_charge_in_r²SCAN_e": 0.83, "against": "the line of In in the perfect crystal", "shift_eV": {"r²SCAN": 0.53, "HSE06": 0.55, "PBEsol": 0.48}, "agreement_between_methods": "The three methods agree on the sign. They span 0.07 eV, or 13% of their mean size.", "parts_in_r²SCAN_eV": {"initial_state": 0.56, "screening": -0.03}, "alignment_and_images_included_in_r²SCAN_eV": 0.33, "reference_sites_in_r²SCAN": [{"neighbours": "4 P at 2.56 Å", "Bader_charge_e": 0.82}]}], "structure_in_r²SCAN": {"shape": "One Nb lies on a 4-fold site of In, with 4 P at 2.40 to 2.41 Å.", "largest_force_eV_per_Å": 0.03, "triplet_above_the_closed_shell_at_this_structure_and_k_point_eV": 0.65, "nearest_and_most_shifted_atoms": {"columns": "atom, x, y and z (Å from the defect's middle), Bader charge (e), and initial-state shift (eV; In 3d and P 2p) from its own site in the perfect crystal, or for one of the defect's own atoms from its reference. The initial-state shifts of In are rough here, with the d shell frozen, which has moved them by up to 0.6 eV, or more than their size", "rows": ["Nb1 0.000 0.000 0.000 +1.50 –", "P2 -1.388 1.386 -1.386 -0.93 +0.65", "P3 -1.398 -1.387 1.385 -0.93 +0.65", "P4 1.384 -1.387 -1.399 -0.93 +0.65", "P5 1.387 1.398 1.386 -0.93 +0.65", "In6 2.960 -2.964 0.035 +0.83 +0.61", "In7 2.962 -0.038 2.963 +0.83 +0.61", "In8 0.035 -2.964 2.962 +0.83 +0.61", "In9 -0.047 2.971 2.964 +0.83 +0.61", "In10 2.964 2.972 -0.047 +0.83 +0.61", "In11 -2.974 0.044 2.963 +0.83 +0.61", "In12 2.964 0.043 -2.973 +0.83 +0.61", "In13 -0.046 -2.967 -2.973 +0.83 +0.61", "In14 -2.973 -2.967 -0.046 +0.83 +0.61", "In15 0.037 2.971 -2.972 +0.83 +0.62", "In16 -2.972 -0.040 -2.972 +0.83 +0.62", "In17 -2.973 2.971 0.037 +0.83 +0.62"]}, "primitive_cell_Å": ["2.9534 -2.9534 0.0000", "-2.9534 0.0000 -2.9533", "2.9534 2.9534 0.0000"], "supercell_matrix": [[-3, -6, -3], [-3, 0, 3], [-3, 0, -3]], "nearest_image_Å": 17.7}, "run_times": ["r²SCAN relaxation in VASP, with core levels and a triplet's single point (216 atoms): 865 s on 16 vCPUs (AMD EPYC).", "r²SCAN relaxation of the perfect cell in VASP, with core levels (216 atoms): 286 s on 16 vCPUs (Intel Xeon).", "r²SCAN single point in VASP, and its Bader charges in critic2, 2 runs (216 atoms): 446 to 572 s each on 16 vCPUs (AMD EPYC).", "r²SCAN single points without a core hole and with each, in VASP, from a semilocal warm-up, 4 runs (216 atoms): 763 to 1,859 s each on 16 vCPUs (AMD EPYC).", "HSE06 single point without a core hole, in VASP, from a semilocal warm-up, 4 runs (216 atoms): 2,053 to 2,700 s each on 16 vCPUs (AMD EPYC).", "HSE06 single point with a core hole, in VASP, from a semilocal warm-up, 4 runs (216 atoms): 2,287 to 2,738 s each on 16 vCPUs (AMD EPYC, Intel Xeon).", "PBEsol single points without a core hole and with each, in VASP, from a semilocal warm-up, 4 runs (216 atoms): 291 to 846 s each on 16 vCPUs (AMD EPYC).", "PBEsol single point without a core hole, in VASP, from a semilocal warm-up (216 atoms): 126 s on 16 vCPUs (Intel Xeon)."]}